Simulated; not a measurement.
{"material": "amorphous Si₇₄B₁₄Al₁₂ oxide", "nominal_atomic_percent": {"Al": 4.18, "B": 4.88, "O": 65.16, "Si": 25.78}, "how_its_cells_were_made": "The learned potential PET-MAD-S 1.6 cooled 6 melts of about 100 atoms (starting temperature 4300 to 4500 K) at 120 K/ps, with its pressure corrected to DFT's, to 45% of their starting temperature, and then to 300 K in a few ps. VASP, in r²SCAN+rVV10 without spin, then relaxed each glass's atoms and volume at 0 K. Springs kept the hot anions from pairing. So fast a quench leaves more disorder than a real glass has, and the composition may really crystallise or unmix.", "cell": "Number 3 of 6. One cell's values scatter about the glass's.", "atoms_in_the_cell": {"Al": 5, "B": 5, "O": 67, "Si": 26}, "structure": {"method": "A learned potential's quench, last relaxed in r²SCAN+rVV10 by our DFT code.", "cubic_cell_side_angstrom": 11.37, "positions_angstrom": {"Al": [[3.64, 6.32, 0.96], [7.19, 8.06, 1.41], [7.97, 4.24, 4.2], [4.81, 3.54, 2.61], [0.76, 9.74, 5.96]], "B": [[10.83, 7.21, 0.18], [0.91, 4.1, 5.91], [7.68, 0.23, 7.12], [1.04, 1.21, 3.57], [0.92, 7.41, 7.46]], "O": [[5.96, 1.4, 10.36], [7.4, 8.51, 7.76], [8.41, 10.83, 6.32], [6.84, 6.36, 1.54], [3.72, 0.65, 11.26], [0.15, 4.04, 2.3], [0.92, 7.77, 6.06], [6.1, 9.11, 2.28], [0.28, 6.26, 7.78], [4.51, 9.57, 11.11], [5.97, 0.23, 1.42], [11.1, 6.32, 1.17], [9.12, 6.64, 8.55], [2.64, 10.39, 9.41], [5.61, 10.08, 6.67], [1.46, 3.11, 8.86], [2.36, 3.8, 6.3], [0.64, 10.46, 7.53], [10.48, 7.21, 4.21], [4.58, 5.22, 2.06], [9.84, 8.72, 7.15], [10.01, 2.08, 1.18], [3.91, 3.33, 4.09], [11.21, 1.83, 3.55], [0.47, 5.16, 5.29], [3.96, 5.58, 5.55], [3.89, 10.68, 2.69], [9.74, 11.11, 11.29], [9.11, 9.14, 9.63], [10.45, 4.36, 9.05], [3.62, 8.07, 4.63], [1.44, 0.43, 2.54], [7.49, 3.52, 5.73], [2.2, 5.39, 1.02], [1.65, 6.73, 3.7], [0.25, 9.85, 10.02], [0.47, 4.06, 11.15], [4.26, 0.74, 5.56], [1.54, 8.21, 8.34], [8.63, 8.01, 2.41], [8.4, 8.56, 4.95], [2.33, 1.24, 7.15], [6.91, 2.78, 8.29], [6.08, 11.0, 4.08], [10.4, 8.48, 0.43], [8.44, 1.93, 10.43], [5.38, 7.49, 6.49], [2.14, 10.15, 0.68], [6.78, 8.29, 11.07], [5.73, 6.68, 3.99], [4.88, 2.56, 1.24], [11.04, 6.78, 10.25], [6.42, 4.21, 3.23], [5.11, 8.51, 8.89], [0.25, 3.09, 6.53], [4.44, 6.9, 10.91], [1.84, 1.44, 4.66], [10.66, 10.05, 5.11], [3.47, 7.69, 2.0], [1.73, 9.26, 3.15], [7.69, 0.37, 8.45], [6.65, 1.04, 6.38], [4.96, 3.27, 6.55], [2.3, 10.37, 5.53], [10.94, 1.84, 10.07], [9.13, 3.35, 3.33], [8.27, 5.95, 4.19]], "Si": [[0.12, 3.33, 9.8], [9.32, 9.54, 5.82], [8.84, 8.23, 8.34], [1.6, 2.61, 7.37], [2.67, 7.94, 3.31], [5.83, 8.66, 7.49], [8.88, 7.4, 3.86], [3.91, 3.99, 5.53], [5.26, 8.24, 10.52], [4.69, 6.98, 5.15], [1.28, 9.79, 8.81], [10.54, 5.97, 8.96], [0.48, 6.7, 4.77], [9.79, 1.36, 11.14], [6.51, 2.8, 6.73], [10.42, 2.85, 2.57], [0.68, 4.98, 1.09], [5.6, 11.26, 5.57], [2.33, 10.48, 2.25], [2.67, 0.52, 5.7], [5.52, 10.53, 2.57], [3.25, 10.52, 10.92], [7.23, 1.64, 9.43], [10.2, 9.66, 10.7], [6.02, 5.75, 2.71], [5.15, 1.22, 0.41]]}}, "density": {"method": "The volume that VASP's r²SCAN+rVV10 gave after the learned potential's quench.", "known_error": "It was 4% from the measured density (root mean square) in 45 oxide glasses and dense films.", "g_per_cm3": 2.25}, "thermal_conductivity": {"method": "Calculated by the harmonic theory of Allen and Feldman, in r²SCAN+rVV10 without spin, by our plane-wave PAW DFT code. That relaxed the cell's atoms again at its volume, to 0.003 eV/Å, and found its force constants by perturbation theory, at 500 eV and Γ. They were interpolated to 4×4×4 wavevectors, with the long-ranged forces of the Born charges. A mode's diffusivity sums its couplings to the others by the heat flux, and we gave that sum's delta function a Gaussian's standard deviation of 1.5 meV, which is four spacings of the lower half of the modes. The modes have Bose–Einstein statistics, and the structure is frozen at every temperature. Anharmonicity, the long free paths of sound waves, any electrons' heat and a film's interfaces are left out.", "known_error": "It usually reads low, and it failed its check on films. For about 55 bulk oxide glasses at room temperature, it gave a median 0.8 of the measured value, and 0.65 to 1.1 for eight in ten. About a quarter of those were measured as diffusivities, which we multiplied by our own heat capacities. For 19 oxide and nitride films the median was 0.8 too, but that range was 0.5 to 1.6, and it predicted the changes between one laboratory's films no better than assuming none. In–Zn and In–Ga–Zn oxides read 0.45 to 0.75, and no oxide of Hf or Zr could be checked. Other temperatures are nearly unchecked, and the cold values can be much lower still, as Si₃N₄'s was at 100 K.", "at_300_k_w_per_m_k": 0.941, "along_x_y_and_z_at_300_k_w_per_m_k": [0.848, 0.964, 1.01], "by_temperature_w_per_m_k": {"100 K": 0.474, "150 K": 0.657, "200 K": 0.784, "250 K": 0.874, "300 K": 0.941, "400 K": 1.03, "500 K": 1.09, "600 K": 1.13}}, "dielectric_response": {"method": "Perturbation theory in r²SCAN+rVV10 by our DFT code, on a shifted 2×2×2 mesh, with the ions' part from the harmonic modes at Γ. One soft mode can dominate that part in a cell.", "known_error": "These weren't themselves checked against measurements. In 356 oxide cells both constants were a median 2% above those of a method in VASP, whose static constant erred by about 25% against measured oxides. That one was 1.6 to 1.8 times too high for five of nine films with much La or Zr, and only 0.4 to 0.6 of the four highest measured constants, those of Nb₂O₅, SrTa₂O₆, LaLuO₃ and a bismuth borate.", "electronic_dielectric_constant": 2.2, "static_dielectric_constant": 4.1, "mean_born_charges_e": {"Al": 2.65, "B": 2.19, "O": -1.61, "Si": 3.22}}, "run_times": ["r²SCAN+rVV10 relaxation, perturbation theory with a field and Allen–Feldman sums in our DFT code (103 atoms): 479 s on 16 vCPUs (AMD EPYC)."]}